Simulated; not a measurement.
{"material": "amorphous Co₇₅B₂₀Cr₅", "nominal_atomic_percent": {"B": 20.0, "Co": 75.0, "Cr": 5.0}, "how_its_cells_were_made": "The learned potential PET-OMat-S 1.0 cooled 4 melts of about 100 atoms (starting temperature 2200 to 2700 K) at 61 to 74 K/ps, with its pressure corrected to DFT's, to 45% of their starting temperature, and then to 300 K in a few ps. VASP, in r²SCAN at one k-point, with collinear spin from a ferromagnetic start, then relaxed each glass's atoms and volume at 0 K. So fast a quench leaves more disorder than a real glass has, and the composition may really crystallise or unmix.", "cell": "Number 3 of 3. One cell's values scatter about the glass's.", "atoms_in_the_cell": {"B": 20, "Co": 76, "Cr": 5}, "structure": {"method": "A learned potential's quench, relaxed in r²SCAN by VASP.", "cubic_cell_side_angstrom": 9.995, "positions_angstrom": {"B": [[9.0, 4.96, 2.19], [5.48, 1.86, 8.15], [5.58, 2.21, 2.61], [9.27, 5.34, 6.23], [8.59, 8.71, 6.35], [3.66, 5.44, 1.3], [6.48, 6.6, 1.75], [7.66, 0.18, 9.99], [7.4, 3.78, 9.76], [4.05, 7.76, 3.21], [2.62, 8.12, 4.16], [5.89, 9.22, 4.85], [1.09, 7.3, 4.65], [0.83, 2.41, 6.59], [3.59, 6.82, 7.02], [2.07, 6.11, 7.75], [7.93, 1.66, 5.18], [4.83, 9.47, 1.05], [4.04, 1.68, 9.32], [6.07, 6.23, 4.8]], "Co": [[4.46, 7.45, 5.15], [4.91, 8.47, 7.33], [4.39, 3.65, 2.1], [6.67, 2.96, 6.29], [0.84, 8.58, 0.39], [6.82, 7.83, 5.9], [2.91, 4.5, 3.69], [9.6, 4.18, 0.27], [2.68, 3.51, 5.71], [5.79, 2.56, 0.21], [0.31, 5.57, 3.65], [3.74, 0.44, 7.68], [2.18, 1.27, 5.62], [3.84, 1.32, 1.4], [0.54, 6.87, 6.57], [2.34, 0.36, 9.64], [5.6, 6.16, 7.11], [8.49, 7.56, 2.4], [1.48, 2.48, 0.38], [8.65, 8.16, 9.97], [7.55, 1.97, 8.46], [8.89, 7.1, 4.87], [0.44, 9.14, 5.43], [4.71, 4.75, 5.43], [3.97, 8.6, 9.51], [2.8, 8.89, 1.7], [6.09, 1.24, 4.35], [7.36, 5.18, 5.83], [0.2, 6.4, 8.92], [4.61, 7.29, 1.35], [2.16, 8.08, 8.31], [7.62, 9.21, 8.16], [6.44, 0.78, 1.61], [2.03, 2.44, 2.86], [9.87, 3.1, 2.35], [4.49, 2.31, 6.39], [2.38, 0.13, 3.65], [8.48, 3.77, 4.13], [1.02, 0.63, 1.7], [5.73, 0.21, 9.29], [6.19, 7.8, 3.43], [0.55, 8.47, 3.06], [2.45, 5.97, 5.47], [0.73, 3.48, 4.65], [3.96, 2.15, 4.04], [6.74, 8.57, 1.2], [7.26, 3.78, 1.83], [3.53, 4.59, 7.49], [1.78, 4.53, 1.61], [1.7, 4.59, 9.22], [8.49, 2.05, 0.67], [2.53, 8.55, 6.12], [9.03, 0.77, 6.7], [1.29, 0.45, 7.52], [8.98, 3.16, 6.33], [9.91, 8.65, 7.91], [4.16, 0.06, 5.36], [5.8, 4.04, 8.24], [5.63, 5.13, 0.58], [0.93, 4.5, 7.03], [8.22, 6.86, 7.57], [7.87, 1.83, 3.05], [9.98, 2.6, 8.49], [3.66, 3.64, 9.92], [4.06, 6.13, 9.06], [8.84, 9.87, 1.82], [2.44, 2.51, 8.03], [8.32, 4.54, 8.1], [2.37, 6.63, 2.77], [0.27, 6.42, 1.36], [7.48, 5.71, 3.34], [4.77, 9.69, 3.05], [6.1, 3.71, 3.99], [2.32, 6.77, 0.36], [9.64, 0.45, 9.41], [4.92, 5.75, 3.14]], "Cr": [[0.02, 1.16, 4.1], [8.05, 9.53, 4.32], [6.23, 7.3, 9.24], [6.41, 0.45, 6.59], [7.96, 5.85, 0.37]]}}, "density": {"method": "The volume that VASP's r²SCAN gave after the learned potential's quench.", "known_error": "Against 31 measured amorphous metals it was 3% high on average, and its root-mean-square error in a change was 9%.", "g_per_cm3": 8.24}}